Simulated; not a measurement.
{"material": "amorphous Pb₅₀Ba₃₅Bi₁₅ oxide", "nominal_atomic_percent": {"Ba": 16.87, "Bi": 7.23, "O": 51.81, "Pb": 24.1}, "how_its_cells_were_made": "The learned potential PET-MAD-S 1.6 cooled 6 melts of about 101 atoms (starting temperature 3900 to 4400 K) at 85 to 97 K/ps, with its pressure corrected to DFT's, to 45% of their starting temperature, and then to 300 K in a few ps. VASP, in r²SCAN+rVV10 without spin, then relaxed each glass's atoms and volume at 0 K. Springs kept the hot anions from pairing. So fast a quench leaves more disorder than a real glass has, and the composition may really crystallise or unmix.", "cell": "Number 6 of 6. One cell's values scatter about the glass's.", "atoms_in_the_cell": {"Ba": 17, "Bi": 8, "O": 53, "Pb": 24}, "structure": {"method": "A learned potential's quench, last relaxed in r²SCAN+rVV10 by our DFT code.", "cubic_cell_side_angstrom": 13.163, "positions_angstrom": {"Ba": [[2.99, 8.91, 9.02], [1.07, 2.59, 3.87], [0.3, 11.28, 11.91], [4.89, 12.59, 7.35], [6.44, 11.99, 1.15], [11.11, 9.22, 6.74], [7.82, 4.28, 2.18], [1.69, 7.52, 13.09], [11.37, 6.48, 4.14], [11.35, 7.17, 0.52], [12.06, 12.84, 5.03], [7.31, 8.16, 6.35], [10.13, 5.89, 8.19], [7.19, 8.92, 9.87], [8.96, 0.97, 2.9], [1.97, 2.0, 7.48], [7.44, 2.33, 6.62]], "Bi": [[4.36, 9.86, 12.53], [0.65, 5.7, 6.97], [1.08, 11.83, 8.02], [1.87, 6.21, 3.38], [1.8, 4.87, 10.55], [5.31, 1.76, 3.62], [7.18, 12.65, 9.94], [10.86, 3.15, 5.38]], "O": [[7.15, 2.69, 4.17], [3.02, 6.13, 9.33], [11.15, 8.71, 2.66], [11.67, 9.36, 12.45], [0.11, 6.1, 11.64], [10.14, 4.37, 3.16], [0.27, 6.65, 2.18], [3.98, 8.14, 11.41], [5.74, 0.22, 5.01], [10.17, 10.96, 5.17], [7.4, 0.16, 8.03], [9.16, 9.9, 11.12], [1.48, 0.49, 2.17], [9.55, 7.94, 5.16], [2.39, 9.99, 12.97], [3.41, 6.84, 1.69], [0.02, 9.88, 5.07], [7.89, 0.26, 12.72], [2.39, 4.37, 2.5], [5.84, 11.12, 9.54], [6.36, 6.46, 1.89], [11.0, 12.49, 12.36], [12.5, 2.22, 6.6], [9.72, 2.35, 0.82], [3.11, 5.35, 12.18], [5.4, 0.73, 10.08], [7.64, 11.94, 3.43], [0.99, 10.53, 9.6], [10.27, 6.58, 10.91], [6.47, 1.6, 1.79], [5.33, 9.3, 1.18], [4.83, 0.13, 12.78], [2.55, 10.58, 7.04], [9.52, 3.89, 6.83], [0.14, 0.97, 9.34], [1.96, 0.25, 12.09], [1.84, 0.58, 5.23], [4.24, 13.15, 2.52], [7.01, 7.15, 11.86], [9.88, 1.34, 5.3], [12.02, 11.87, 2.67], [8.97, 8.22, 8.22], [4.62, 2.21, 7.44], [2.74, 2.82, 10.03], [2.67, 12.97, 8.66], [6.77, 10.59, 6.05], [12.11, 6.78, 6.75], [2.06, 7.35, 6.84], [0.63, 5.09, 4.95], [5.28, 7.55, 8.19], [11.89, 1.75, 3.03], [12.15, 4.24, 9.15], [9.03, 5.97, 0.47]], "Pb": [[5.72, 11.26, 4.24], [12.55, 0.36, 1.37], [5.0, 7.87, 2.81], [6.32, 1.8, 12.73], [9.93, 10.72, 13.05], [8.43, 5.46, 11.63], [10.86, 8.78, 10.35], [11.5, 2.1, 8.59], [11.66, 4.69, 11.24], [13.0, 9.89, 2.76], [8.37, 12.2, 5.81], [0.88, 1.86, 11.16], [3.17, 1.2, 0.78], [4.93, 2.83, 9.43], [4.06, 4.79, 1.07], [2.46, 12.34, 3.66], [7.65, 7.82, 0.72], [4.95, 6.23, 10.89], [2.11, 9.27, 5.35], [9.32, 9.56, 3.61], [9.8, 1.17, 12.06], [11.39, 3.51, 1.62], [4.03, 6.07, 7.33], [3.72, 12.53, 10.81]]}}, "density": {"method": "The volume that VASP's r²SCAN+rVV10 gave after the learned potential's quench.", "known_error": "It was 4% from the measured density (root mean square) in 45 oxide glasses and dense films.", "g_per_cm3": 7.16}, "thermal_conductivity": {"method": "Calculated by the harmonic theory of Allen and Feldman, in r²SCAN+rVV10 without spin, by our plane-wave PAW DFT code. That relaxed the cell's atoms again at its volume, to 0.003 eV/Å, and found its force constants by perturbation theory, at 500 eV and Γ. They were interpolated to 4×4×4 wavevectors, with the long-ranged forces of the Born charges. A mode's diffusivity sums its couplings to the others by the heat flux, and we gave that sum's delta function a Gaussian's standard deviation of 0.5 meV, which is four spacings of the lower half of the modes. The modes have Bose–Einstein statistics, and the structure is frozen at every temperature. Anharmonicity, the long free paths of sound waves, any electrons' heat and a film's interfaces are left out.", "known_error": "It usually reads low, and it failed its check on films. For about 55 bulk oxide glasses at room temperature, it gave a median 0.8 of the measured value, and 0.65 to 1.1 for eight in ten. About a quarter of those were measured as diffusivities, which we multiplied by our own heat capacities. For 19 oxide and nitride films the median was 0.8 too, but that range was 0.5 to 1.6, and it predicted the changes between one laboratory's films no better than assuming none. In–Zn and In–Ga–Zn oxides read 0.45 to 0.75, and no oxide of Hf or Zr could be checked. Other temperatures are nearly unchecked, and the cold values can be much lower still, as Si₃N₄'s was at 100 K.", "at_300_k_w_per_m_k": 0.353, "along_x_y_and_z_at_300_k_w_per_m_k": [0.355, 0.328, 0.376], "by_temperature_w_per_m_k": {"100 K": 0.224, "150 K": 0.277, "200 K": 0.314, "250 K": 0.337, "300 K": 0.353, "400 K": 0.371, "500 K": 0.38, "600 K": 0.386}}, "dielectric_response": {"method": "Perturbation theory in r²SCAN+rVV10 by our DFT code, on a shifted 2×2×2 mesh, with the ions' part from the harmonic modes at Γ. One soft mode can dominate that part in a cell.", "known_error": "These weren't themselves checked against measurements. In 356 oxide cells both constants were a median 2% above those of a method in VASP, whose static constant erred by about 25% against measured oxides. That one was 1.6 to 1.8 times too high for five of nine films with much La or Zr, and only 0.4 to 0.6 of the four highest measured constants, those of Nb₂O₅, SrTa₂O₆, LaLuO₃ and a bismuth borate.", "electronic_dielectric_constant": 4.67, "static_dielectric_constant": 15.8, "mean_born_charges_e": {"Ba": 2.77, "Bi": 3.14, "O": -2.45, "Pb": 2.41}}, "run_times": ["r²SCAN+rVV10 relaxation, perturbation theory with a field and Allen–Feldman sums in our DFT code (102 atoms): 3,086 s on 16 vCPUs (AMD EPYC)."]}